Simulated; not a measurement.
{"series": "Exchange of H in MH2 with H2O, in the gas", "what_changes": "the central atom, M", "about": "These values are gathered from the members' own records, and the series may have further members that aren't given here. A pair of members is compared in the methods that have both. The methods disagree on it if two put it in opposite orders, each by more than any stated margin, and it's otherwise too close to tell if one is within that margin. Signs are counted likewise. A percentage is null where the mean size is within the margin. Agreement between methods doesn't show that they're right.", "quantities": [{"quantity": "the reaction's enthalpy at 298 K, in kJ/mol", "methods_and_checks": ["Single points, in Gaussian bases, on PBE0-D3(BJ) structures, with shared vibrational and spin–orbit terms. CCSD(T) is in a triple-zeta basis, with MP2's correction to quadruple zeta. A member may never have been made. The check that follows covers only the members that are marked as within it. On 30 measured exchange enthalpies (nearly all the mean, per ligand, of replacing all of a centre's halides, methyls or hydrides with HF or water), ωB97M-V is off by a mean of 5 kJ/mol (11%), and passes the marks that were set beforehand."], "members": [{"member": "MgH2", "ωB97M-V": -104.8, "PBE0-D3(BJ)": -98.5, "r²SCAN-D4": -112.7, "ωB97M(2)": -105.1, "CCSD(T)": -111.1}, {"member": "ZnH2", "ωB97M-V": -34.2, "PBE0-D3(BJ)": -32.1, "r²SCAN-D4": -44.5, "ωB97M(2)": -39.7, "CCSD(T)": -41.7}, {"member": "SeH2", "ωB97M-V": 128.0, "PBE0-D3(BJ)": 131.9, "r²SCAN-D4": 125.2, "ωB97M(2)": 128.4, "CCSD(T)": 133.5}], "agreement": {"margin": 4.0, "all methods": {"on_each_member's_sign": {"agree": 3, "disagree": 0}, "on_each_pair's_order": {"agree": 3, "disagree": 0}}, "PBE0-D3(BJ) against ωB97M-V": {"on_each_member's_sign": {"agree": 3, "disagree": 0}, "on_each_pair's_order": {"agree": 3, "disagree": 0}, "mean_difference": 4.1, "mean_absolute_difference_as_percent_of_the_mean_size": 4.6, "mean_absolute_difference_in_changes_between_members_as_percent_of_their_mean_size": 1.8}, "r²SCAN-D4 against ωB97M-V": {"on_each_member's_sign": {"agree": 3, "disagree": 0}, "on_each_pair's_order": {"agree": 3, "disagree": 0}, "mean_difference": -7.0, "mean_absolute_difference_as_percent_of_the_mean_size": 7.9, "mean_absolute_difference_in_changes_between_members_as_percent_of_their_mean_size": 3.2}, "ωB97M(2) against ωB97M-V": {"on_each_member's_sign": {"agree": 3, "disagree": 0}, "on_each_pair's_order": {"agree": 3, "disagree": 0}, "mean_difference": -1.8, "mean_absolute_difference_as_percent_of_the_mean_size": 2.3, "mean_absolute_difference_in_changes_between_members_as_percent_of_their_mean_size": 2.5}, "CCSD(T) against ωB97M-V": {"on_each_member's_sign": {"agree": 3, "disagree": 0}, "on_each_pair's_order": {"agree": 3, "disagree": 0}, "mean_difference": -2.77, "mean_absolute_difference_as_percent_of_the_mean_size": 7.2, "mean_absolute_difference_in_changes_between_members_as_percent_of_their_mean_size": 5.6}}}, {"quantity": "the saddle point's enthalpy over the separate reactants at 298 K, in kJ/mol", "methods_and_checks": ["Single points, in Gaussian bases, on PBE0-D3(BJ) structures, with shared vibrational and spin–orbit terms. CCSD(T) is in a triple-zeta basis, with MP2's correction to quadruple zeta. A member may never have been made. The check that follows covers only the members that are marked as within it. A check on 9 measured activation energies (of β-hydride elimination from alkyls of B, Al and Ga, and of the decay of SiH4, Si2H6 and GeH4) missed its marks, as only 5 gave a saddle in PBE0. With ωB97M-V added for such saddles, 9 of the same cases give one, and ωB97M-V is off by a mean of 10 kJ/mol (6.3%), and most on Si2H6, whose saddle lies under its products. Its changes between like molecules are 83% off, and too few are clear for a verdict. Any complex of the two reactants isn't calculated here. Where a Lewis acid meets a base such as NH3 or H2O, the barrier from their complex can be higher by 100 kJ/mol or more."], "members": [{"member": "MgH2", "note": "The saddle lies below the separate reactants, which first bind to each other.", "ωB97M-V": -36.5, "PBE0-D3(BJ)": -45.9, "r²SCAN-D4": -58.5, "ωB97M(2)": -34.6, "CCSD(T)": -37.5}, {"member": "ZnH2", "ωB97M-V": 70.6, "PBE0-D3(BJ)": 60.9, "r²SCAN-D4": 50.5, "ωB97M(2)": 70.0, "CCSD(T)": 65.0}, {"member": "SeH2", "ωB97M-V": 367.7, "PBE0-D3(BJ)": 354.6, "r²SCAN-D4": 344.6, "ωB97M(2)": 373.8, "CCSD(T)": 379.0}], "agreement": {"margin": 4.0, "all methods": {"on_each_member's_sign": {"agree": 3, "disagree": 0}, "on_each_pair's_order": {"agree": 3, "disagree": 0}}, "PBE0-D3(BJ) against ωB97M-V": {"on_each_member's_sign": {"agree": 3, "disagree": 0}, "on_each_pair's_order": {"agree": 3, "disagree": 0}, "mean_difference": -10.7, "mean_absolute_difference_as_percent_of_the_mean_size": 6.8, "mean_absolute_difference_in_changes_between_members_as_percent_of_their_mean_size": 0.9}, "r²SCAN-D4 against ωB97M-V": {"on_each_member's_sign": {"agree": 3, "disagree": 0}, "on_each_pair's_order": {"agree": 3, "disagree": 0}, "mean_difference": -21.7, "mean_absolute_difference_as_percent_of_the_mean_size": 13.7, "mean_absolute_difference_in_changes_between_members_as_percent_of_their_mean_size": 0.7}, "ωB97M(2) against ωB97M-V": {"on_each_member's_sign": {"agree": 3, "disagree": 0}, "on_each_pair's_order": {"agree": 3, "disagree": 0}, "mean_difference": 2.47, "mean_absolute_difference_as_percent_of_the_mean_size": 1.8, "mean_absolute_difference_in_changes_between_members_as_percent_of_their_mean_size": 1.7}, "CCSD(T) against ωB97M-V": {"on_each_member's_sign": {"agree": 3, "disagree": 0}, "on_each_pair's_order": {"agree": 3, "disagree": 0}, "mean_difference": 1.57, "mean_absolute_difference_as_percent_of_the_mean_size": 3.8, "mean_absolute_difference_in_changes_between_members_as_percent_of_their_mean_size": 4.2}}}]}